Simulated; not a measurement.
{"formula": "Mg3BN3", "space_group": "P6_3/mmc", "property": "refractive index and optical absorption", "method": {"name": "r²SCAN by independent particles, moved to HSE06's gap, without excitons, local fields, phonons or spin–orbit coupling", "program": "dft", "known_error": "In our tests on 54 crystals with direct gaps over 1.2 eV, it missed the refractive index measured below the gap by 3% on average, while Abbe numbers were about a quarter too high, and absorption near the edge was often only half the measured."}, "notes": ["Local fields, which are strong in a molecule or a molecular ion, would lower the index most along its bonds, and can halve the birefringence.", "The onsets share the error of HSE06's gap. In our tests on 150 semiconductors to which it gave 1 to 4 eV, HSE06 missed the measured gap by 0.3 eV on average, and was up to about 1 eV too narrow in ionic ones.", "The remaining notes are on the crystal's structure and ground state.", "The gap in r²SCAN is typically 20 to 30% too narrow, by our tests."], "caution": "The crystal's structure or ground state is in some doubt; see the notes after the results.", "structure": {"cell": {"a": 3.535, "c": 16.005}, "sites": [["Mg", "2b", 0, 0, 0.25], ["Mg", "4f", "1/3", "2/3", 0.1227], ["B", "2a", 0, 0, 0], ["N", "2c", "1/3", "2/3", 0.25], ["N", "4e", 0, 0, 0.0837]], "relaxed_in": "r²SCAN", "starting_structure": "a measured one from the Crystallography Open Database"}, "values": {"refractive_index_at_long_wavelengths": 1.93, "electronic_permittivity": 3.71, "refractive_index_at_589_nm": 1.98, "refractive_index_at_589_nm_by_polarisation": {"across c": 1.9, "along c": 2.15}, "birefringence_at_long_wavelengths": 0.24, "birefringence_at_589_nm": 0.251, "abbe_number": null, "onset_of_direct_absorption_at_1_per_μm_eV": 2.65, "onset_above_band_gap_eV": 0.12, "onset_of_direct_absorption_at_10_per_μm_eV": 5.12, "direct_absorption_at_589_nm_per_μm": 0, "efficiency_of_an_ideal_solar_cell_0.5_μm_thick_by_direct_absorption_percent": 7.9}, "ground_state": {"method": "r²SCAN", "program": "dft", "energy_above_hull_meV_per_atom": 16, "magnetic_order": "none"}, "notes_on_the_results": {"notes": ["Every transition is moved up by 0.71 eV, which makes the least direct gap 2.53 eV, as in HSE06. That is also its band gap.", "The transition across r²SCAN's least direct gap, at Γ, is weak: its Kane energy 2|p|²/m is 0.82 eV, as a mean over polarisations (1.2 across c and 0.00 along c). That is summed over the 4 transitions within about 0.03 eV of the lowest. The first transition at that point whose mean Kane energy is 1 eV or more lies 1.45 eV higher.", "Some polarisation reaches 1 per μm at 2.59 eV, and at 3.96 eV all of them do, a spread of 1.37 eV. By axis, it is first reached at 2.59 eV across c and 3.96 eV along c.", "Up to 10 eV, the mean ε₂, smoothed, has peaks of 4.5 at 5.8 eV, 4.2 at 6.7 eV, 6.8 at 8.1 eV and 6.7 at 9.4 eV.", "The mean index rises by 0.0758 from 656 to 486 nm, for an Abbe number of 13.0, which doesn't count, since the crystal absorbs at or near those wavelengths.", "Sunlight (AM1.5G) offers 5.8 mA/cm² above the band gap of 2.53 eV, of which a film 500 nm thick on a mirror, with no reflection at its front, absorbs 3.9. With only the radiative loss of a perfect absorber with that gap, a film's efficiency would be 7.9%.", "The remaining notes are on the crystal's structure and ground state.", "Only estimates put some other structures of this formula higher, so one may still be lower. They rest partly on a stored DFT result in the DFT code's r²SCAN+rVV10, shifted by a fit to the scale of the DFT code's r²SCAN, and partly on a structure that a learned potential relaxed, and DFT didn't."]}, "run_times": {"this_property": ["HSE06 single point (14 atoms, 98 k-points): 12 s on 16 vCPUs (AMD EPYC).", "r²SCAN single point with independent-particle optics, 2 runs (14 atoms, 128 k-points): 11 s (1 k-point for the optics, 20 empty bands) and 3.1 min (40 empty bands) on 4 vCPUs (Intel Xeon).", "Together these used 16 vCPU-minutes."]}}